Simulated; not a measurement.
{"formula": "Rb2NaInAs2", "space_group": "Ibam", "property": "spin–orbit splittings at the band edges", "method": {"name": "r²SCAN with spin–orbit coupling", "program": "dft", "known_error": "In our tests on 11 semiconductors with no atom heavier than tellurium, r²SCAN's split-off energies were typically 5% under the measured ones (in Carrier and Wei, arXiv:cond-mat/0403409), while its gaps are usually too narrow, and its spin splittings have had only one test against measurement (Sakano et al., arXiv:1205.3005)."}, "notes": ["The bands, and so the gap, were made self-consistent with spin–orbit coupling, with no atom moved.", "The crystal has an inversion, which with time reversal keeps every level twofold, so no band's spins are split.", "Coordinates of k are in the reciprocal axes of the conventional cell."], "caution": "The crystal's structure or ground state is in some doubt; see the notes after the results.", "values": {"r²SCAN_gap_without_the_coupling_eV": 1.15, "r²SCAN_gap_with_the_coupling_eV": 1.1, "valence_top_at": "zone-boundary point k = (0, 1, 0)", "conduction_bottom_at": "Γ", "valence_spin_splitting_meV": 0, "valence_spin_splitting_coefficient_α_eV_Å": 0, "conduction_spin_splitting_meV": 0, "conduction_spin_splitting_coefficient_α_eV_Å": 0}, "structure": {"cell": {"a": 6.847, "b": 15.726, "c": 6.816}, "sites": [["Rb", "8j", 0.2345, 0.1748, 0], ["Na", "4a", 0, 0, 0.25], ["In", "4b", 0.5, 0, 0.25], ["As", "8j", 0.2178, 0.4034, 0]], "relaxed_in": "r²SCAN+rVV10", "starting_structure": "a calculated one, made by putting other elements into a structure from the Materials Project or the Crystallography Open Database and relaxing it with the learned potential PET-OMat"}, "ground_state": {"method": "r²SCAN+rVV10", "program": "dft", "energy_above_hull_meV_per_atom": 0, "magnetic_order": "none"}, "notes_on_the_results": {"notes": ["Without the coupling, neither edge is a threefold level that lies clear of the other bands, so no split-off energy is given.", "The remaining notes are on the crystal's structure and ground state.", "At its size, the gap in r²SCAN+rVV10 is typically 20 to 40% too narrow, by our tests, and can be under half the real one."]}, "run_times": {"this_property": ["r²SCAN single point, 2 runs (12 atoms): 14 s (32 k-points) and 16 s (120 k-points) on 4 vCPUs (Intel Xeon).", "r²SCAN single point with band energies (12 atoms, 32 k-points, bands at 60 k-points): 13 s on 16 vCPUs (Intel Xeon).", "r²SCAN single point with band energies (12 atoms, 32 k-points, bands at 16 k-points): 18 s on 4 vCPUs (Intel Xeon).", "r²SCAN+SOC single point with band energies (12 atoms, 32 k-points, with a search for the band edges over many further k-points): 24 s on 16 vCPUs (Intel Xeon).", "Together these used 13 vCPU-minutes."]}}